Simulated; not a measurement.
{"formula": "BaSrCu", "space_group": "Pm", "property": "electric field gradients and quadrupole couplings", "method": {"name": "r²SCAN+rVV10", "program": "dft", "known_error": "In our tests on 74 crystals, none a known magnet or with a U, 83 quadrupole couplings lay typically 10% from the measured ones, but small ones can be far off, and in four salts with nearly degenerate d orbitals Fe's Mössbauer splittings were mostly 1.6 to 3 times too large."}, "notes": ["The gradients are for atoms at rest. Vzz is the tensor's principal value of largest size. A coupling is the size of eQVzz/h, for the isotope's tabulated quadrupole moment Q (Stone, IAEA, INDC(NDS)-0833, 2021). A site's number counts its element's sites in the structure's order.", "The gradients are those of the magnetic state, whose order, uneven filling of the orbitals or slight distortion can give a site a gradient or an asymmetry that the structure's symmetry forbids. Where it makes a site's atoms differ, the largest is given. An NQR line leaves out the hyperfine field of that order, which would split it."], "caution": "Some of these results are doubtful; see the notes after them.", "values": {"sites": {"Ba1": {"Vzz_1e21_V_per_m2": -6.26, "asymmetry": 0.74, "isotope": "137Ba", "quadrupole_coupling_size_MHz": 35.7, "highest_NQR_line_MHz": 19.4}, "Ba2": {"Vzz_1e21_V_per_m2": -4.86, "asymmetry": 0.71, "isotope": "137Ba", "quadrupole_coupling_size_MHz": 27.7, "highest_NQR_line_MHz": 15.0}, "Sr1": {"Vzz_1e21_V_per_m2": 3.78, "asymmetry": 0.8, "isotope": "87Sr", "quadrupole_coupling_size_MHz": 27.9, "highest_NQR_line_MHz": 4.39}, "Sr2": {"Vzz_1e21_V_per_m2": 3.62, "asymmetry": 0.73, "isotope": "87Sr", "quadrupole_coupling_size_MHz": 26.7, "highest_NQR_line_MHz": 4.25}, "Cu1": {"Vzz_1e21_V_per_m2": -4.41, "asymmetry": 0.58, "Vzz_axis": "along b", "isotope": "63Cu", "quadrupole_coupling_size_MHz": 23.5, "highest_NQR_line_MHz": 12.4}, "Cu2": {"Vzz_1e21_V_per_m2": -4.39, "asymmetry": 0.72, "Vzz_axis": "along b", "isotope": "63Cu", "quadrupole_coupling_size_MHz": 23.3, "highest_NQR_line_MHz": 12.6}}}, "structure": {"cell": {"a": 7.678, "b": 4.35, "c": 8.18, "beta": 109.1}, "sites": [["Ba", "1a", 0, 0, 0], ["Ba", "1a", 0.1584, 0, 0.5252], ["Sr", "1b", 0.503, 0.5, 0.0247], ["Sr", "1b", 0.6521, 0.5, 0.5366], ["Cu", "1a", 0.407, 0, 0.2728], ["Cu", "1b", 0.2685, 0.5, 0.2689]], "relaxed_in": "r²SCAN+rVV10", "starting_structure": "a calculated one from the Alexandria database"}, "ground_state": {"method": "r²SCAN+rVV10", "program": "dft", "energy_above_hull_meV_per_atom": 63, "magnetic_order": "ferromagnetic", "kind_of_order_is_decided_in_this_method": false}, "notes_on_the_results": {"notes": ["By Löwdin's projections, Cu1's d orbitals hold 9.78 electrons, and dxy + dx²−y² − (dxz + dyz)/2 − dz² is +0.01, with z along the axis of Vzz; Cu2's d orbitals hold 9.78 electrons, and dxy + dx²−y² − (dxz + dyz)/2 − dz² is 0.00, with z along the axis of Vzz. These counts move charge from anions to cations, so they compare only between sites with like neighbours, and to about 0.03 electron. A positive imbalance makes Vzz more positive, but uneven p orbitals, which aren't counted, often outweigh it.", "At Ba1, Ba2, Sr1 and Sr2, a coarser mesh of k-points may change the gradient by up to a quarter, or by 0.04 × 10²¹ V/m² where it is small.", "Where the asymmetry is near 1, Vzz's sign and axis say little.", "The remaining notes are on the crystal's structure and ground state.", "The magnetic order is undecided, since no order with opposed spins was tried. DFT often gives a metal weak moments that the real one lacks, so this one's may not be real."]}, "run_times": {"this_property": ["r²SCAN+rVV10 single point with electric field gradients, 2 runs (6 atoms, spin-polarised): 7.0 min (756 k-points) and 9.8 min (1,540 k-points) on 16 vCPUs (AMD EPYC).", "r²SCAN+rVV10 single point (6 atoms, 360 k-points, spin-polarised): 8.4 min on 16 vCPUs (AMD EPYC).", "Together these used 6.7 vCPU-hours."]}}